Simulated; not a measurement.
{"formula": "YbNbO4", "space_group": "C2/c", "property": "band gap", "method": {"name": "HSE06, without phonons or spin–orbit coupling", "program": "dft", "known_error": "We have no test on such magnets, and in our tests on 44 magnetic insulators of 3d metals HSE06 missed the measured gap by 0.7 eV on average."}, "notes": ["Spin–orbit coupling, which is left out, splits a partly filled f shell, and may change this gap markedly.", "The remaining notes are on the crystal's structure and ground state.", "r²SCAN binds trivalent Yb too weakly, by about 0.6 eV for each Yb atom beyond its usual error, and divalent YbCl₂ by 0.4, in our tests against measurement. It also puts Yb's filled 4f levels too high, which narrows the gap of a compound of divalent Yb or closes it.", "r²SCAN can choose the wrong magnetic order, or give one to a crystal that really has none."], "caution": "The crystal's structure or ground state is in some doubt; see the notes after the results.", "structure": {"cell": {"a": 7.029, "b": 10.821, "c": 5.065, "beta": 132.15}, "sites": [["Yb", "4e", 0, 0.1279, 0.25], ["Nb", "4e", 0, 0.6099, 0.25], ["O", "8f", 0.1652, 0.2871, 0.6652], ["O", "8f", 0.2485, 0.4685, 0.2053]], "relaxed_in": "r²SCAN", "starting_structure": "a calculated one from the Materials Project"}, "values": {"band_gap_eV": 4.53, "gap_type": "direct", "valence_top_at": "Γ", "conduction_bottom_at": "Γ", "least_direct_gap_eV": 4.53, "band_gap_with_spin_orbit_eV": null}, "measured": ["The measured optical gap is 4.9 eV, from a fit with excitons, not a Tauc plot, at room temperature, by diffuse reflectance, on a powder, taken here to be of the form with space group C2/c (Garg et al., arXiv:2401.13477, 2024).", "A measured optical gap includes the effect of vibrations, which usually narrow it, by as much as 1 eV in the widest gaps. The exciton's binding lowers it too, and only some calculations include that. It can lie above a calculated one where the gap is indirect or forbidden, or where it is read from a Tauc plot, which depends on the kind of transition that is assumed.", "Measured: band gap 4.9 eV (monoclinic fergusonite, powder, UV-vis diffuse reflectance)."], "ground_state": {"method": "r²SCAN", "program": "dft", "energy_above_hull_meV_per_atom": 0, "band_gap_eV": 0.9, "band_gap_with_spin_orbit_eV": 0.73, "magnetic_order": "ferromagnetic", "kind_of_order_is_decided_in_this_method": false}, "notes_on_the_results": {"notes": ["Both edges belong to the minority spin.", "HSE06 with spin–orbit coupling isn't set up here for magnets. The change that the coupling makes in r²SCAN would leave a gap of 4.36 eV, but what it does to this partly filled shell there needn't hold in HSE06.", "The remaining notes are on the crystal's structure and ground state.", "The magnetic order is undecided, since the lowest states are too close to rank with confidence.", "The gap depends on the order: in r²SCAN and on the same k-points, another state, with opposed spins and no net moment, has a gap that is 0.10 eV wider."]}, "run_times": {"this_property": ["HSE06 single point with band energies (12 atoms, 48 k-points, bands at 7 k-points, spin-polarised): 3.0 min on 16 vCPUs (AMD EPYC)."]}}